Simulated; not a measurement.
{"formula": "Sr3V(BO3)3", "space_group": "R-3", "property": "Bader charges", "method": {"name": "r²SCAN+U (U = 1 eV on V), with Bader's analysis of the density", "program": "our DFT code", "known_error": "In our tests on over 100 crystals, our DFT code's and VASP's mean charges of an element differed by 0.01 e in the median, and by about 0.3 e at most, in perchlorates, where our DFT code's match a calculation with all the electrons."}, "notes": ["Sites are numbered by element in the order of the structure's list, and are given only where an element's atoms differ by 0.05 e or more.", "A Bader charge is not an oxidation state: in a salt it's usually smaller, and in an alloy it also counts how the atoms share the space.", "Our own script averages the atoms' charges, and gives any maximum of the density on a bond between two like atoms of a non-metal or metalloid to those atoms.", "The remaining notes are on the crystal's structure and ground state.", "In our tests on oxides, the gap in r²SCAN with a U missed measured ones by 0.5 eV on average, and was about as often too wide as too narrow.", "r²SCAN+U can choose the wrong magnetic order, or give one to a crystal that really has none."], "caution": "The crystal's structure or ground state is in some doubt; see the notes after the results.", "values": {"mean_charges_e": {"Sr": 1.65, "V": 2.01, "B": 2.4, "O": -1.57}, "charges_of_unlike_sites_e": {"O1": -1.61, "O2": -1.55, "O3": -1.55}, "mean_basin_volumes_Å3": {"Sr": 16.1, "V": 8.0, "B": 1.5, "O": 14.2}}, "structure": {"cell": {"a": 12.002, "c": 9.068}, "sites": [["Sr", "18f", 0.0397, 0.4721, 0.306], ["V", "3a", 0, 0, 0], ["V", "3b", 0, 0, 0.5], ["B", "18f", 0.0551, 0.1875, 0.2319], ["O", "18f", 0.0099, 0.2652, 0.1838], ["O", "18f", 0.0276, 0.8796, 0.1383], ["O", "18f", 0.0486, 0.159, 0.3809]], "relaxed_in": "r²SCAN+U (U = 1 eV on V)", "starting_structure": "a guess, made by putting other elements into another crystal's structure, and relaxing or resizing it with learned potentials"}, "ground_state": {"method": "r²SCAN+U", "program": "our DFT code", "energy_above_hull_meV_per_atom": 0, "magnetic_order": "ferromagnetic", "kind_of_order_is_decided_in_this_method": false}, "notes_on_the_results": {"notes": ["The remaining notes are on the crystal's structure and ground state.", "The magnetic order is undecided, since the lowest states are too close to rank with confidence."]}, "run_times": {"this_property": ["Our DFT code, r²SCAN+U single point with Bader charges (32 atoms, 128 k-points, spin-polarised): 51 s on 16 vCPUs (AMD EPYC)."]}}